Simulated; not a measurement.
{"host": "amorphous Ru₃₇Ta₃₇N₂₆", "what": "The cells of an amorphous conductor, as hosts for diffusing guests.", "lab_check": "Only four hosts' densities were compared with measured ones, and with no pass mark. The main method's was 3% under that of Ta–Si–N (from Pokela et al.'s atomic density, 1991), 7% over that of Ni–P (Ogi et al., 2002), 0.2% under that of CuZr (as quoted in arXiv:2508.11989), and 3% under that of Pd₄Si (as quoted by Rodríguez et al., 2022).", "method": "Plane-wave PAW r²SCAN, with a Gaussian smearing of 0.1 eV. The lattices and values are on a shifted 2×2×2 mesh, and the atoms were last relaxed at the one k-point (¼, ¼, ¼). PBEsol's and RPBE's densities only scale those cells to the same pressure. The states at the Fermi level are a mean over 0.5 eV, of both spins. Neighbours lie within 0.45 Å of the sum of the two covalent radii.", "cells": "3 periodic cells with no surface, chosen from four or five for a low energy and no strong Bragg peak, though so small a cell can be partly ordered or demixed. Learned potentials quenched them from the melt (NEP89, under 1 GPa, at about 40 and 100 K/ps), with springs to keep hot anions from pairing. The learned PET-MAD-S 1.6 annealed each briefly and kept whichever of 540 or more local disturbances, swaps of unlike atoms among them, lowered it, and r²SCAN relaxed it to about zero stress. Such a glass can still settle further, and a deposited film can be more porous, less pure or crystalline.", "atoms_in_a_cell": {"N": 28, "Ru": 40, "Ta": 40}, "in_r²SCAN_without_spin": {"density_g_cm3": 13.24, "one_cell's_rough_bulk_modulus_GPa": 230, "states_at_the_Fermi_level_per_eV_and_atom": 0.48, "mean_Bader_charges_e": {"N": -1.59, "Ru": -0.57, "Ta": 1.68}}, "density_g_cm3": {"r²SCAN": 13.24, "PBEsol": 13.43, "RPBE": 12.83}, "neighbours_in_r²SCAN": {"Ru around N": {"count": 1.02, "mean_Å": 2.15}, "Ta around N": {"count": 4.0, "mean_Å": 2.16}, "N around Ru": {"count": 0.72, "mean_Å": 2.15}, "Ru around Ru": {"count": 5.47, "mean_Å": 2.79}, "Ta around Ru": {"count": 5.88, "mean_Å": 2.88}, "N around Ta": {"count": 2.8, "mean_Å": 2.16}, "Ru around Ta": {"count": 5.88, "mean_Å": 2.88}, "Ta around Ta": {"count": 6.43, "mean_Å": 3.23}}, "cells_in_r²SCAN_Å": [{"lattice": [[11.393, -0.431, -0.191], [-0.437, 11.17, 0.131], [-0.194, 0.134, 11.422]], "atoms": "N 6.69 10.06 9.63; N 4.24 6.73 5.62; N 10.18 0.71 2.85; N 11.12 0.89 5.34; N 1.67 6.90 7.04; N 10.58 8.50 6.57; N 8.81 9.40 4.43; N 10.14 2.63 8.88; N 10.85 9.25 2.65; N 1.24 9.79 0.89; N 1.71 0.77 7.47; N 3.85 8.73 7.57; N 9.25 4.62 0.11; N 3.07 10.93 9.29; N 1.43 8.73 9.54; N 7.05 6.59 10.57; N 0.45 7.56 4.12; N 7.39 9.38 0.93; N 10.05 6.74 1.70; N 7.57 -0.25 3.03; N 9.87 10.41 0.33; N 1.74 3.40 7.93; N 6.39 8.57 5.85; N 10.82 10.01 9.05; N 8.95 3.14 3.31; N 10.69 3.65 5.58; N 9.73 7.62 10.25; N 0.91 1.52 10.56; Ru 3.01 10.96 1.70; Ru 6.16 4.51 1.57; Ru 8.01 2.23 9.03; Ru 4.71 3.62 10.89; Ru 3.48 4.13 1.86; Ru 8.77 0.14 7.41; Ru 7.81 4.55 7.74; Ru 5.68 10.71 1.58; Ru 2.04 1.91 2.84; Ru 4.68 1.51 6.40; Ru 7.42 6.05 3.91; Ru 1.58 7.81 0.12; Ru 5.82 4.01 5.75; Ru 5.60 5.95 9.14; Ru 9.26 6.50 6.36; Ru 3.14 -0.03 4.41; Ru 6.12 10.60 6.24; Ru 9.56 2.57 -0.03; Ru 3.31 3.94 6.43; Ru 3.03 6.85 2.18; Ru 1.00 9.18 5.72; Ru 0.46 3.82 1.59; Ru 7.34 2.01 6.28; Ru 1.95 4.38 3.96; Ru 6.78 3.16 3.58; Ru 1.76 5.26 11.42; Ru 4.21 8.99 3.10; Ru 6.87 1.88 -0.06; Ru 4.15 2.74 4.13; Ru 3.13 4.46 9.11; Ru 8.12 7.52 1.74; Ru 10.24 4.77 8.50; Ru 8.71 9.37 9.09; Ru 4.98 1.98 1.69; Ru 1.59 6.71 9.23; Ru 11.02 5.31 4.53; Ru 4.20 8.77 0.58; Ru 5.66 6.89 2.03; Ru 5.99 8.68 8.24; Ru 4.41 0.83 10.73; Ta 10.03 2.25 6.91; Ta 0.83 5.05 7.04; Ta 8.60 4.15 5.20; Ta 2.81 10.58 7.16; Ta 10.62 5.75 10.79; Ta 9.16 4.77 2.09; Ta 4.66 5.52 3.98; Ta 3.13 1.83 8.55; Ta 10.66 8.37 0.59; Ta 4.02 6.25 11.22; Ta 8.21 1.57 2.10; Ta 5.74 0.57 3.90; Ta 8.20 6.88 8.93; Ta 6.20 0.50 8.58; Ta 8.91 10.05 2.23; Ta 1.31 10.68 10.50; Ta 8.12 -0.06 10.96; Ta 4.26 8.84 5.47; Ta 2.17 6.78 5.03; Ta 8.92 0.28 4.85; Ta 1.95 1.95 5.71; Ta 1.53 9.04 2.88; Ta 3.49 8.87 9.59; Ta 7.28 4.52 10.70; Ta 2.67 2.24 0.26; Ta 5.57 3.43 8.30; Ta 6.51 6.46 6.33; Ta 6.28 8.43 10.90; Ta 9.82 7.65 3.76; Ta 0.66 3.65 9.77; Ta 3.69 6.64 7.63; Ta 10.41 0.66 9.59; Ta -0.42 11.02 7.15; Ta 10.94 2.53 3.79; Ta 0.58 6.25 2.33; Ta 11.21 0.99 0.96; Ta 6.73 8.87 3.79; Ta 0.48 0.10 3.91; Ta -0.42 8.38 8.69; Ta 8.40 8.84 6.44"}, {"lattice": [[11.254, -0.018, 0.053], [-0.02, 11.493, -0.021], [0.05, -0.022, 11.506]], "atoms": "N 6.43 3.54 7.20; N 7.08 2.39 4.91; N 3.92 4.06 5.87; N 9.19 1.55 6.66; N 11.09 0.97 9.82; N 7.88 1.89 9.11; N 3.73 0.89 5.21; N 3.83 2.27 9.67; N 5.58 6.14 5.36; N 5.81 0.66 1.64; N 9.96 10.08 8.61; N 7.30 9.93 9.26; N 2.44 6.31 6.34; N 10.92 6.17 8.26; N 10.67 3.57 7.48; N 2.13 0.82 8.29; N 8.35 5.32 7.11; N 6.94 11.00 6.09; N 1.50 3.84 10.13; N 6.03 8.38 11.30; N 5.64 0.55 10.10; N 1.62 2.56 5.72; N 10.20 3.62 11.14; N 8.18 7.14 11.09; N 0.24 6.01 0.37; N 5.08 1.07 7.42; N 8.37 7.88 8.23; N 8.08 6.63 2.42; Ru 8.77 10.78 0.49; Ru 7.41 9.45 4.69; Ru 0.71 7.14 5.38; Ru 6.76 5.01 2.32; Ru 5.66 8.05 6.31; Ru 5.94 3.74 0.10; Ru 11.24 -0.02 4.48; Ru 4.16 5.52 1.04; Ru 6.84 10.67 2.39; Ru 1.71 8.84 10.05; Ru 2.51 11.12 11.21; Ru 3.63 9.14 7.99; Ru 11.04 6.93 10.17; Ru 2.09 9.07 1.29; Ru 10.37 1.61 0.25; Ru 9.15 0.92 2.60; Ru 10.15 11.31 6.92; Ru 2.14 2.01 1.21; Ru 4.86 9.38 3.78; Ru 10.96 4.83 3.91; Ru 1.13 9.75 6.21; Ru 2.17 4.50 2.82; Ru 9.29 9.96 3.00; Ru 3.81 6.74 9.62; Ru 4.31 3.15 2.17; Ru 4.16 10.73 1.53; Ru 7.63 1.58 0.59; Ru 2.53 10.62 3.79; Ru 8.25 7.19 6.15; Ru 9.19 3.60 1.61; Ru 0.51 6.68 2.32; Ru 9.99 9.22 5.30; Ru 5.94 4.95 8.95; Ru 11.20 2.46 2.91; Ru 4.09 9.16 10.75; Ru 8.86 3.35 4.13; Ru 11.24 10.54 11.21; Ru 2.99 7.07 3.17; Ru 4.88 0.67 3.57; Ru 10.50 8.71 1.18; Ta 2.14 6.79 0.19; Ta 6.68 2.40 2.84; Ta 4.57 4.93 3.96; Ta 6.44 7.18 3.81; Ta 5.20 2.47 5.81; Ta 8.28 3.49 10.50; Ta 4.98 10.82 6.06; Ta 0.67 8.95 3.54; Ta 7.72 8.38 1.29; Ta 0.72 -0.00 1.91; Ta 5.99 8.26 8.84; Ta 0.81 10.69 8.65; Ta 1.77 7.13 8.09; Ta 10.28 5.32 6.37; Ta 4.55 1.55 0.10; Ta 6.28 6.27 11.11; Ta 7.16 4.66 5.54; Ta 1.93 4.54 5.32; Ta 4.73 8.13 1.54; Ta 9.22 0.36 9.55; Ta 2.37 1.91 3.76; Ta 10.82 2.39 5.66; Ta 6.44 10.46 10.96; Ta 4.35 5.77 7.00; Ta 0.60 3.98 0.68; Ta 8.04 9.73 7.27; Ta 3.96 0.00 8.99; Ta 9.43 6.07 0.81; Ta 2.06 0.68 6.34; Ta 1.77 1.79 10.05; Ta 10.98 4.39 9.29; Ta 10.52 8.17 7.65; Ta 9.15 8.84 10.18; Ta 8.54 3.20 7.64; Ta 8.28 0.68 5.06; Ta 3.63 4.23 10.34; Ta 5.83 2.30 8.85; Ta 9.47 6.99 3.84; Ta 3.15 8.21 5.42; Ta 8.48 6.06 9.07"}, {"lattice": [[11.382, -0.161, 0.26], [-0.159, 11.46, 0.13], [0.256, 0.133, 11.143]], "atoms": "N 3.46 8.93 10.33; N 1.21 8.37 5.84; N 9.48 6.86 7.73; N 8.70 0.94 7.18; N 0.83 1.76 4.68; N 2.37 6.07 11.07; N 2.84 0.47 2.42; N 1.03 9.27 8.53; N 2.14 5.61 3.90; N 9.65 4.24 9.42; N 10.44 0.46 9.15; N 5.97 10.02 1.82; N 3.63 6.82 8.44; N 10.87 10.35 6.47; N 6.67 11.03 10.40; N 0.11 5.67 6.73; N 3.35 9.56 7.50; N 0.48 8.10 0.23; N 0.24 6.48 9.32; N 8.79 11.34 1.76; N 7.53 2.84 8.54; N 5.69 3.44 6.83; N 2.76 10.57 4.92; N 1.72 0.58 7.84; N 0.93 10.94 10.56; N 4.55 5.88 1.05; N 9.10 4.11 5.87; N 10.98 2.84 7.23; Ru 7.80 8.42 9.65; Ru 2.17 11.24 0.75; Ru 0.03 6.04 3.63; Ru 7.49 4.42 7.11; Ru 7.62 6.77 0.64; Ru 4.21 7.69 2.46; Ru 6.75 10.54 4.67; Ru 9.48 8.97 7.58; Ru 4.19 5.82 4.55; Ru 6.91 2.96 2.16; Ru 3.82 3.29 5.79; Ru 1.95 3.96 10.97; Ru 9.13 9.67 3.03; Ru 5.60 0.04 8.74; Ru 3.56 1.94 10.26; Ru 8.91 4.74 1.36; Ru 11.30 3.93 2.30; Ru 5.60 7.65 11.17; Ru 10.74 3.36 10.98; Ru 6.60 5.86 9.50; Ru 1.51 10.28 3.19; Ru 8.15 1.64 4.30; Ru 8.73 4.34 3.75; Ru 6.75 8.39 2.93; Ru 6.51 1.47 10.92; Ru 4.26 3.44 3.12; Ru 2.74 3.72 8.30; Ru 9.47 0.85 10.89; Ru 10.85 0.49 3.85; Ru 1.66 3.57 4.00; Ru 3.74 1.28 7.52; Ru 6.79 9.61 7.16; Ru 6.97 6.20 4.90; Ru 8.94 6.95 2.96; Ru 3.00 7.54 6.59; Ru 5.43 1.31 4.39; Ru -0.04 8.21 2.29; Ru 5.01 3.80 0.42; Ru 8.28 8.45 5.14; Ru 9.75 8.19 0.59; Ta 9.05 11.07 5.91; Ta 2.19 7.72 4.03; Ta 4.50 10.71 6.24; Ta 5.47 3.05 8.90; Ta 9.52 2.29 8.54; Ta 10.49 2.90 5.12; Ta 2.05 7.61 9.55; Ta 0.07 6.09 0.33; Ta 2.59 10.67 9.22; Ta 6.10 5.55 2.36; Ta 0.34 4.50 8.47; Ta 1.91 5.24 5.98; Ta 2.74 5.34 1.93; Ta 4.05 5.51 9.99; Ta 10.72 9.94 9.75; Ta 4.29 10.28 3.14; Ta 4.97 10.17 11.21; Ta 10.89 8.82 5.01; Ta 9.56 1.98 2.15; Ta 0.17 7.61 7.50; Ta 7.46 7.09 7.39; Ta 7.86 3.79 10.59; Ta 2.27 8.70 1.13; Ta 4.46 1.51 1.54; Ta 9.77 5.97 5.81; Ta 6.35 3.70 4.78; Ta 7.06 0.37 2.34; Ta 0.86 1.49 9.81; Ta 5.39 8.09 5.18; Ta 6.79 1.50 6.81; Ta 7.66 9.82 0.58; Ta 9.48 6.34 9.75; Ta 4.89 8.54 8.54; Ta 10.86 10.77 1.45; Ta 8.14 11.06 8.93; Ta 1.39 2.09 1.66; Ta 4.86 5.50 7.14; Ta 1.52 10.33 6.54; Ta 2.86 1.20 4.31; Ta 1.37 2.18 6.67"}], "run_times": ["r²SCAN relaxations of a host's cell, and its pressures in PBEsol and RPBE, in the DFT code, 4 runs (108 atoms): 711 to 905 s each on 16 vCPUs (AMD EPYC).", "a search for open vacancies on the learned potential PET-MAD-S 1.6, 3 runs (108 atoms): 2,132 to 2,962 s each on 8 vCPUs (AMD EPYC).", "a search for paths on the learned potential PET-MAD-S 1.6, 3 runs (107 atoms): 1,392 to 2,373 s each on 4 vCPUs (AMD EPYC, Intel Xeon).", "r²SCAN relaxations and elastic bands in the DFT code, for a hop into a vacancy, 11 runs (107 atoms): 36 to 71 s each on one H200.", "r²SCAN relaxations and elastic bands in the DFT code, for a hop into a vacancy (107 atoms): 33 s on one H100.", "searches for lower electronic states, and single points in r²SCAN, PBEsol and RPBE, in the DFT code, 2 runs (108 atoms): 45 to 55 s each on one H200.", "searches for lower electronic states, and single points in r²SCAN, PBEsol and RPBE, in the DFT code (108 atoms): 48 s on one H100.", "r²SCAN relaxations at two volumes in the DFT code (108 atoms): 13 s on one H200."]}